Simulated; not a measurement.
{"formula": "U2Se3S", "space_group": "C2/m", "property": "magnetic ground state among collinear orders", "method": {"name": "r²SCAN+rVV10", "program": "dft", "known_error": "On compounds of Ce, Yb and the actinides in our tests, it told rightly whether a magnet has a net moment or is an antiferromagnet in 29 of 41, and gave moments to 30 of 43 that have no magnetic order. Its competing phases and elements may have used any of our builds. Put on one zero, their energies agreed within 0.13 meV per atom in nine of ten, but about one magnetic run in fifty ended in another state."}, "notes": ["The moments are spins alone, and a site's is that within a sphere whose radius is about 0.4 of its atom's shortest bond.", "A label such as U1 counts that element's sites, in the structure's order.", "The values with spin–orbit coupling rest on a further run, with no atom moved and the spins started along c. All the others leave it out. A small change in an actinide's spin doesn't show that the coupling matters little.", "A partly filled 5f shell has several states in r²SCAN, and a calculation can end in one that is up to 0.1 eV per atom above the lowest, with another gap and another ranking of the magnetic orders.", "The moments on uranium are the spins alone, without the orbital moment, which opposes the spin and is usually as large or larger. The real moments on uranium, and their order, may be quite different, or they may vanish.", "r²SCAN puts the filled 5f levels of uranium too high and the empty ones too low, so the real gap may be much wider than r²SCAN's."], "caution": "Some of these results are doubtful; see the notes after them.", "structure": {"cell": {"a": 16.13, "b": 4.297, "c": 10.757, "beta": 116.65}, "sites": [["U", "4i", 0.1142, 0, 0.4273], ["U", "4i", 0.3584, 0, 0.1713], ["Se", "4i", 0.1614, 0, 0.0138], ["Se", "4i", 0.2793, 0, 0.3855], ["Se", "4i", 0.4499, 0, 0.769], ["S", "4i", 0.0738, 0, 0.6556]], "relaxed_in": "r²SCAN+rVV10", "starting_structure": "a calculated one from the Alexandria database"}, "values": {"magnetic_order": "antiferromagnetic", "kind_of_order_is_decided_in_this_method": true, "net_moment_μB_per_formula_unit": 0.0, "site_moments_μB": {"U1": [1.99, -1.99], "U2": [1.93, -1.93], "Se1": [0.1, -0.1], "Se2": [0.04, -0.04], "Se3": [0.1, -0.1], "S": [0.06, -0.06]}, "with_spin_orbit": {"sizes_of_spin_moments_μB": {"U": 1.82}}, "without_it_on_the_same_k_points": {"sizes_of_spin_moments_μB": {"U": 1.96}}, "list_of_orders": [{"order": "the ground state's order (spins opposed in none of the U1–U1 pairs at 4.27 Å, none of the U2–U2 pairs at 4.35 Å, all of the U1–U1 pairs at 4.47 Å, none at 4.65 Å and all of the U1–U2 pairs at 5.75 Å)", "energy_meV_per_magnetic_atom": -7.9}, {"order": "spins opposed in none of the U1–U1 pairs at 4.27 Å, all of the U2–U2 pairs at 4.35 Å, none of the U1–U1 pairs at 4.47 Å, none at 4.65 Å and none of the U1–U2 pairs at 5.75 Å", "energy_meV_per_magnetic_atom": -7.8}, {"order": "spins opposed in none of the U1–U1 pairs at 4.27 Å, all of the U2–U2 pairs at 4.35 Å, none of the U1–U1 pairs at 4.47 Å, all at 4.65 Å and all of the U1–U2 pairs at 5.75 Å", "energy_meV_per_magnetic_atom": -1.2}, {"order": "parallel spins", "energy_meV_per_magnetic_atom": 0}]}, "ground_state": {"method": "r²SCAN+rVV10", "program": "dft", "energy_above_hull_meV_per_atom": 35}, "notes_on_the_results": {"notes": ["By their coarse meshes of k-points, the list's energies can be several meV off.", "Spins are parallel out to 4.36 Å, and opposed in all of the U1–U1 pairs at 4.48 Å and in none at 4.60 Å. The pairs that Se bridges at over 140° are U–Se–U at 5.73 Å (146°), all opposed.", "This is the lowest state found from 28 collinear starts. The list's distances and energies, per U, are from rougher runs with fewer k-points, on the structure relaxed from parallel spins. With the two compared states relaxed and with the full k-points, this state lies 17.7 meV per U below parallel spins. The list leaves out further states, from −0.6 up.", "The ground state's band edges weren't searched for again with spin–orbit coupling, so its gap with that may be too wide."]}}